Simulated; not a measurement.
{"material": "amorphous ScTaO₄ on SiGe", "family": "amorphous insulators on silicon, germanium and other cubic channels", "design": {"channel": "SiGe", "host": "Ta", "guest": "Sc", "share": 0.5, "nitrogen": 0}, "what": "one periodic stack of amorphous ScTaO₄ and SiGe(001), with two interfaces", "formula": "Sc20Ta20Ge44O96Si44", "method": "A stack is periodic, with two abrupt interfaces on SiGe(001), and has no native oxide, interlayer, hydrogen or fixed charge. The insulator has just enough extra anions to take the electrons of the faces' cut bonds. The channel is an unstrained, ordered cell of eight atoms, and not a random alloy. The insulator was melted and quenched between the faces by the learned potential PET-MAD, with every mass set to 25 u, under restraints that keep the channel whole, its back bonds free of anions, the anions apart and the film unpolarised. Then r²SCAN relaxed it for up to about eight steps at one k-point, with the channel's inner planes held, and lined up the two sides by the potentials at their atoms. The insulator's edges are medians over 6 cells of the glass alone, which PET-MAD quenched and r²SCAN relaxed. They are from PBE0 with 1/ε∞ of exact exchange, in one snapshot of PET-MAD's zero-point and 300 K vibrations. The channel's edges are HSE06's at r²SCAN's lattice, with the valence edge raised as spin–orbit coupling raises r²SCAN's. The code is our DFT code, but for the channel's lattice and spin–orbit shift and the glass's ε∞, which are VASP's.", "check_against_measurements": {"summary": "This method failed its check, against internal photoemission from one group on 12 channels and photoemission from seven groups on silicon. Between channels, a change in the insulator's conduction edge over the channel's valence edge was 0.68 eV off (root mean square), where 0.5 was allowed and predicting no change gives 0.70. A change of insulator was 0.69 eV off for electrons, against 0.64, and 0.87 for holes, against 0.92. Without silica, both were about twice as far off as predicting no change. Against internal photoemission, the conduction edges of insulators other than silica lay 0.5 eV too low on silicon, on average, and 0.5 eV too high on germanium. Barriers for holes were 0.7 eV too high on average, and Al₂O₃'s and HfO₂'s on silicon 0.9 to 2.3 eV too high. Nine of the alloy channels weren't compared, SiGe among them. The channel's gap, which the barrier for electrons subtracts, is unchecked, as are the density, the permittivity and the bonds.", "properties": {}}, "caveats": ["The potential feels no long-range field, and it sets where the ions near the interface end up, and so the interface's dipole. Melting eight pairs again in r²SCAN moved their mean barriers by up to 0.7 eV, and the standard errors leave that out.", "A stack has a gap if r²SCAN gives it over 0.3 eV at its one k-point. The others are averaged in, and the mean is unsound if they are the majority.", "By our own rule, a cell is partly crystallised if its cations' strongest Bragg peak is over half a perfect crystal's. Glassy ones have 0.15 to 0.4 of it, and some lie between.", "The hybrid's gaps of these glasses can miss those of real films by about 2 eV either way. Silica's is 9.9 eV against a measured 8.9 (Afanas'ev and Stesmans, 2000)."], "this_stack": {"electron_barrier_ev": 1.591, "hole_barrier_ev": 3.266, "r2scan_gap_at_one_k_point_ev": 0.06}, "mean_of_all_stacks": {"electron_barrier_ev": 1.382, "hole_barrier_ev": 3.479, "percent_with_a_gap": 90.0}, "partly_crystallised": false, "strongest_bragg_peak_of_the_cations": 0.208, "mean_atom_of_the_channel_faces": {"bonds_to_insulator_anions": 2.0, "bonds_to_insulator_cations": 0.0, "bonds_along_the_face": 0.0, "share_with_under_four_bonds": 0.062}, "largest_force_left_ev_angstrom": 0.094, "quench_ps": 13.8, "structure_from_learned_potential": {"lattice_angstrom": [[11.106, 0.0, 0.0], [0.0, 11.106, 0.0], [0.0, 0.0, 32.368]], "sites_fractional": [["Si", 0.9903, 0.9759, 0.4329], ["Ge", 0.2608, 0.2838, 0.4257], ["Si", 0.9815, 0.4812, 0.4279], ["Ge", 0.284, 0.762, 0.4245], ["Si", 0.4851, 0.9812, 0.4311], ["Ge", 0.7788, 0.2675, 0.4304], ["Si", 0.4958, 0.4584, 0.4477], ["Ge", 0.7676, 0.7745, 0.4307], ["Si", 0.1182, 0.3854, 0.3824], ["Ge", 0.3772, 0.1232, 0.3886], ["Si", 0.1251, 0.8739, 0.3878], ["Ge", 0.403, 0.6079, 0.3877], ["Si", 0.6208, 0.3774, 0.3911], ["Ge", 0.8894, 0.1217, 0.3886], ["Si", 0.624, 0.8821, 0.3866], ["Ge", 0.8767, 0.6261, 0.3874], ["Si", 0.0049, 0.2478, 0.3431], ["Ge", 0.2457, 0.003, 0.3443], ["Si", 0.0044, 0.7484, 0.3443], ["Ge", 0.2528, 0.5094, 0.3432], ["Si", 0.5045, 0.25, 0.3457], ["Ge", 0.751, 0.006, 0.3444], ["Si", 0.5063, 0.7504, 0.3439], ["Ge", 0.7428, 0.5022, 0.3453], ["Si", 0.1223, 0.125, 0.3002], ["Ge", 0.3778, 0.375, 0.3002], ["Si", 0.1223, 0.625, 0.3002], ["Ge", 0.3778, 0.875, 0.3002], ["Si", 0.6223, 0.125, 0.3002], ["Ge", 0.8778, 0.375, 0.3002], ["Si", 0.6223, 0.625, 0.3002], ["Ge", 0.8778, 0.875, 0.3002], ["Si", 0.0027, 0.0, 0.2573], ["Ge", 0.2472, 0.25, 0.2573], ["Si", 0.0027, 0.5, 0.2573], ["Ge", 0.2472, 0.75, 0.2573], ["Si", 0.5027, 0.0, 0.2573], ["Ge", 0.7472, 0.25, 0.2573], ["Si", 0.5027, 0.5, 0.2573], ["Ge", 0.7472, 0.75, 0.2573], ["Si", 0.1223, 0.375, 0.2145], ["Ge", 0.3778, 0.125, 0.2145], ["Si", 0.1223, 0.875, 0.2145], ["Ge", 0.3778, 0.625, 0.2145], ["Si", 0.6223, 0.375, 0.2145], ["Ge", 0.8778, 0.125, 0.2145], ["Si", 0.6223, 0.875, 0.2145], ["Ge", 0.8778, 0.625, 0.2145], ["Si", 0.0027, 0.25, 0.1716], ["Ge", 0.2472, 0.0, 0.1716], ["Si", 0.0027, 0.75, 0.1716], ["Ge", 0.2472, 0.5, 0.1716], ["Si", 0.5027, 0.25, 0.1716], ["Ge", 0.7472, 0.0, 0.1716], ["Si", 0.5027, 0.75, 0.1716], ["Ge", 0.7472, 0.5, 0.1716], ["Si", 0.1223, 0.125, 0.1287], ["Ge", 0.3778, 0.375, 0.1287], ["Si", 0.1223, 0.625, 0.1287], ["Ge", 0.3778, 0.875, 0.1287], ["Si", 0.6223, 0.125, 0.1287], ["Ge", 0.8778, 0.375, 0.1287], ["Si", 0.6223, 0.625, 0.1287], ["Ge", 0.8778, 0.875, 0.1287], ["Si", 0.9999, 0.0009, 0.0856], ["Ge", 0.2484, 0.2509, 0.0854], ["Si", 0.994, 0.5055, 0.0854], ["Ge", 0.2447, 0.754, 0.085], ["Si", 0.5027, 0.9976, 0.0846], ["Ge", 0.749, 0.2514, 0.0858], ["Si", 0.5003, 0.5019, 0.0856], ["Ge", 0.7471, 0.7505, 0.0837], ["Si", 0.1127, 0.3752, 0.0456], ["Ge", 0.3811, 0.1265, 0.0429], ["Si", 0.1128, 0.874, 0.042], ["Ge", 0.3777, 0.6306, 0.0429], ["Si", 0.6281, 0.3814, 0.0444], ["Ge", 0.8816, 0.1301, 0.0426], ["Si", 0.618, 0.8705, 0.0394], ["Ge", 0.87, 0.624, 0.0383], ["Si", 0.0269, 0.2318, 0.9995], ["Ge", 0.2335, 0.0142, 0.0018], ["Si", 0.012, 0.7355, 0.9957], ["Ge", 0.2176, 0.5248, 0.0058], ["Si", 0.5269, 0.2377, 0.0036], ["Ge", 0.7314, 0.0245, 0.0007], ["Si", 0.5162, 0.7235, 0.9954], ["Ge", 0.7343, 0.5018, 0.9906], ["O", 0.4587, 0.5765, 0.6414], ["O", 0.7424, 0.9341, 0.8664], ["O", 0.9643, 0.6624, 0.6171], ["Ta", 0.6513, 0.2826, 0.8587], ["Ta", 0.1075, 0.0196, 0.7284], ["O", 0.4639, 0.7694, 0.9516], ["O", 0.4566, 0.0188, 0.8857], ["O", 0.9907, 0.1491, 0.7183], ["O", 0.4637, 0.9908, 0.8013], ["O", 0.709, 0.9054, 0.7121], ["O", 0.0454, 0.0143, 0.4771], ["Sc", 0.4351, 0.7312, 0.5024], ["O", 0.89, 0.3787, 0.4439], ["O", 0.2107, 0.6895, 0.5668], ["Ta", 0.1662, 0.3383, 0.619], ["Ta", 0.2958, 0.844, 0.6795], ["Ta", 0.2014, 0.555, 0.7279], ["O", 0.1692, 0.8027, 0.6406], ["Ta", 0.0831, 0.77, 0.5926], ["O", 0.3882, 0.126, 0.6279], ["O", 0.9853, 0.9487, 0.8836], ["O", 0.79, 0.9007, 0.5395], ["O", 0.8378, 0.3197, 0.7504], ["O", 0.307, 0.679, 0.7023], ["Ta", 0.2486, 0.305, 0.5258], ["O", 0.6169, 0.3893, 0.7239], ["Sc", 0.3365, 0.5557, 0.5955], ["O", 0.284, 0.959, 0.9553], ["O", 0.8729, 0.7404, 0.8622], ["O", 0.5618, 0.3827, 0.4864], ["Ta", 0.3802, 0.3957, 0.9233], ["O", 0.2051, 0.2468, 0.6631], ["O", 0.404, 0.8642, 0.4476], ["O", 0.7615, 0.5163, 0.518], ["Ta", 0.6356, 0.9459, 0.5594], ["Ta", 0.7298, 0.4362, 0.7741], ["O", 0.0595, 0.3018, 0.788], ["Ta", 0.5708, 0.9457, 0.8438], ["O", 0.1884, 0.864, 0.7359], ["O", 0.5121, 0.8632, 0.5341], ["O", 0.0693, 0.6569, 0.6985], ["Sc", 0.5819, 0.201, 0.5016], ["O", 0.1293, 0.1332, 0.9894], ["O", 0.6366, 0.113, 0.7306], ["Ta", 0.8439, 0.5758, 0.8572], ["O", 0.0273, 0.8447, 0.8084], ["O", 0.9911, 0.7298, 0.532], ["Ta", 0.5999, 0.5101, 0.5321], ["O", 0.5158, 0.8002, 0.8697], ["O", 0.2787, 0.2981, 0.893], ["O", 0.14, 0.2511, 0.5677], ["O", 0.2287, 0.4708, 0.5293], ["O", 0.5932, 0.378, 0.8047], ["O", 0.4468, 0.2327, 0.7095], ["O", 0.533, 0.0598, 0.4688], ["Sc", 0.5407, 0.9567, 0.7469], ["O", 0.8436, 0.0605, 0.7845], ["O", 0.8722, 0.4929, 0.6869], ["O", 0.6214, 0.1366, 0.9875], ["Sc", 0.9433, 0.3118, 0.6976], ["Sc", 0.8015, 0.6854, 0.53], ["O", 0.0827, 0.055, 0.7887], ["Ta", 0.637, 0.2445, 0.6927], ["O", 0.6358, 0.8895, 0.6117], ["Sc", 0.8228, 0.0486, 0.7208], ["O", 0.9576, 0.7952, 0.9544], ["O", 0.2262, 0.8547, 0.8699], ["O", 0.513, 0.5862, 0.4745], ["Sc", 0.925, 0.3027, 0.9011], ["O", 0.6213, 0.1295, 0.8424], ["Sc", 0.3787, 0.173, 0.8625], ["O", 0.7501, 0.2779, 0.9042], ["O", 0.5999, 0.1132, 0.5585], ["O", 0.2189, 0.0931, 0.8482], ["O", 0.5818, 0.384, 0.567], ["O", 0.9432, 0.4776, 0.8876], ["O", 0.5848, 0.2589, 0.6402], ["O", 0.8887, 0.8767, 0.4499], ["Sc", 0.4532, 0.34, 0.7617], ["O", 0.0003, 0.37, 0.6353], ["O", 0.1191, 0.6397, 0.9865], ["O", 0.7154, 0.7354, 0.4796], ["Sc", 0.2012, 0.1969, 0.7947], ["Ta", 0.0043, 0.545, 0.6592], ["Sc", 0.5741, 0.6628, 0.907], ["Ta", 0.8406, 0.8656, 0.914], ["O", 0.6595, 0.8726, 0.794], ["O", 0.4041, 0.9773, 0.7029], ["O", 0.0999, 0.4329, 0.7063], ["O", 0.9628, 0.1845, 0.8549], ["O", 0.793, 0.9865, 0.952], ["O", 0.4417, 0.5395, 0.9039], ["O", 0.2632, 0.4592, 0.9596], ["Ta", 0.6931, 0.7457, 0.7314], ["O", 0.4487, 0.6091, 0.5502], ["O", 0.7247, 0.7543, 0.9265], ["O", 0.5036, 0.3069, 0.8851], ["O", 0.3616, 0.4817, 0.7383], ["O", 0.8495, 0.5373, 0.8009], ["O", 0.7978, 0.2032, 0.6798], ["Sc", 0.4812, 0.2427, 0.5912], ["O", 0.3614, 0.3946, 0.4487], ["O", 0.3999, 0.2351, 0.5305], ["O", 0.4642, 0.3109, 0.9666], ["O", 0.2604, 0.7172, 0.4787], ["Sc", 0.0288, 0.7644, 0.7521], ["Sc", 0.1387, 0.6209, 0.5093], ["Ta", 0.923, 0.2111, 0.8006], ["O", 0.4176, 0.808, 0.6439], ["O", 0.6029, 0.6106, 0.9817], ["Sc", 0.4817, 0.6028, 0.7026], ["O", 0.0491, 0.5477, 0.465], ["O", 0.5206, 0.7677, 0.7363], ["O", 0.6579, 0.5848, 0.7572], ["Sc", 0.8371, 0.8798, 0.8127], ["O", 0.1982, 0.0069, 0.6743], ["O", 0.3686, 0.2584, 0.8061], ["Sc", 0.3656, 0.8795, 0.9098], ["Ta", 0.1118, 0.9508, 0.8462], ["O", 0.9715, 0.2887, 0.959], ["O", 0.6891, 0.5432, 0.874], ["O", 0.8004, 0.3243, 0.8244], ["Sc", 0.9621, 0.9157, 0.5197], ["O", 0.6555, 0.6739, 0.6788], ["O", 0.666, 0.6545, 0.5702], ["O", 0.2374, 0.1444, 0.7368], ["O", 0.0473, 0.9234, 0.5738], ["O", 0.1914, 0.2495, 0.4753], ["Sc", 0.5772, 0.7152, 0.6225], ["O", 0.742, 0.2055, 0.4782], ["O", 0.3297, 0.3685, 0.5963], ["Ta", 0.334, 0.1294, 0.6813], ["O", 0.8452, 0.7532, 0.762], ["O", 0.1752, 0.5127, 0.6297], ["O", 0.9652, 0.9221, 0.7206], ["O", 0.1408, 0.6155, 0.7744]]}, "structure_after_r2scan": {"lattice_angstrom": [[11.106, 0.0, 0.0], [0.0, 11.106, 0.0], [0.0, 0.0, 32.368]], "sites_fractional": [["Si", 0.9901, 0.9702, 0.4327], ["Ge", 0.263, 0.2774, 0.4253], ["Si", 0.9813, 0.4781, 0.4261], ["Ge", 0.2849, 0.7608, 0.4253], ["Si", 0.4857, 0.9777, 0.4316], ["Ge", 0.7785, 0.2652, 0.4297], ["Si", 0.4964, 0.4526, 0.4458], ["Ge", 0.7675, 0.7697, 0.4291], ["Si", 0.1201, 0.3793, 0.3828], ["Ge", 0.3789, 0.12, 0.3888], ["Si", 0.1262, 0.8711, 0.3876], ["Ge", 0.399, 0.6115, 0.386], ["Si", 0.6218, 0.3756, 0.3901], ["Ge", 0.8899, 0.1188, 0.3883], ["Si", 0.6241, 0.8793, 0.387], ["Ge", 0.8768, 0.6243, 0.3863], ["Si", 0.0041, 0.2467, 0.3429], ["Ge", 0.2462, 0.0015, 0.3441], ["Si", 0.0039, 0.7475, 0.3439], ["Ge", 0.2514, 0.5056, 0.3432], ["Si", 0.5037, 0.249, 0.3454], ["Ge", 0.7505, 0.0035, 0.3444], ["Si", 0.5065, 0.7509, 0.3434], ["Ge", 0.7431, 0.5006, 0.3445], ["Si", 0.1223, 0.125, 0.3002], ["Ge", 0.3778, 0.375, 0.3002], ["Si", 0.1223, 0.625, 0.3002], ["Ge", 0.3778, 0.875, 0.3002], ["Si", 0.6223, 0.125, 0.3002], ["Ge", 0.8778, 0.375, 0.3002], ["Si", 0.6223, 0.625, 0.3002], ["Ge", 0.8778, 0.875, 0.3002], ["Si", 0.0027, 0.0, 0.2573], ["Ge", 0.2472, 0.25, 0.2573], ["Si", 0.0027, 0.5, 0.2573], ["Ge", 0.2472, 0.75, 0.2573], ["Si", 0.5027, 0.0, 0.2573], ["Ge", 0.7472, 0.25, 0.2573], ["Si", 0.5027, 0.5, 0.2573], ["Ge", 0.7472, 0.75, 0.2573], ["Si", 0.1223, 0.375, 0.2145], ["Ge", 0.3778, 0.125, 0.2145], ["Si", 0.1223, 0.875, 0.2145], ["Ge", 0.3778, 0.625, 0.2145], ["Si", 0.6223, 0.375, 0.2145], ["Ge", 0.8778, 0.125, 0.2145], ["Si", 0.6223, 0.875, 0.2145], ["Ge", 0.8778, 0.625, 0.2145], ["Si", 0.0027, 0.25, 0.1716], ["Ge", 0.2472, 0.0, 0.1716], ["Si", 0.0027, 0.75, 0.1716], ["Ge", 0.2472, 0.5, 0.1716], ["Si", 0.5027, 0.25, 0.1716], ["Ge", 0.7472, 0.0, 0.1716], ["Si", 0.5027, 0.75, 0.1716], ["Ge", 0.7472, 0.5, 0.1716], ["Si", 0.1223, 0.125, 0.1287], ["Ge", 0.3778, 0.375, 0.1287], ["Si", 0.1223, 0.625, 0.1287], ["Ge", 0.3778, 0.875, 0.1287], ["Si", 0.6223, 0.125, 0.1287], ["Ge", 0.8778, 0.375, 0.1287], ["Si", 0.6223, 0.625, 0.1287], ["Ge", 0.8778, 0.875, 0.1287], ["Si", 0.9996, 0.0002, 0.0854], ["Ge", 0.2488, 0.2509, 0.0858], ["Si", 0.9947, 0.5042, 0.0856], ["Ge", 0.2446, 0.7545, 0.0852], ["Si", 0.5013, 0.998, 0.0845], ["Ge", 0.7501, 0.25, 0.0861], ["Si", 0.4987, 0.503, 0.0857], ["Ge", 0.7445, 0.7525, 0.084], ["Si", 0.1142, 0.3744, 0.0455], ["Ge", 0.3795, 0.1258, 0.0422], ["Si", 0.1155, 0.8759, 0.0412], ["Ge", 0.3761, 0.6302, 0.042], ["Si", 0.6225, 0.3755, 0.0453], ["Ge", 0.881, 0.1282, 0.0417], ["Si", 0.6168, 0.8712, 0.0384], ["Ge", 0.8745, 0.6291, 0.0394], ["Si", 0.0283, 0.2309, 0.0006], ["Ge", 0.2334, 0.0151, 0.0004], ["Si", 0.0153, 0.7379, 0.9963], ["Ge", 0.2155, 0.5249, 0.0061], ["Si", 0.5254, 0.2343, 0.0033], ["Ge", 0.7297, 0.0236, 0.9997], ["Si", 0.5162, 0.7231, 0.9958], ["Ge", 0.7297, 0.5075, 0.9981], ["O", 0.473, 0.5526, 0.6425], ["O", 0.7414, 0.9226, 0.8652], ["O", 0.9687, 0.6403, 0.6173], ["Ta", 0.6435, 0.2754, 0.8608], ["Ta", 0.1175, 0.995, 0.7244], ["O", 0.4657, 0.7654, 0.9509], ["O", 0.4537, 0.0152, 0.8821], ["O", 0.0025, 0.1199, 0.7089], ["O", 0.4702, 0.9851, 0.7984], ["O", 0.7184, 0.8896, 0.7086], ["O", 0.0449, 0.0035, 0.4774], ["Sc", 0.4331, 0.7163, 0.5042], ["O", 0.8886, 0.3769, 0.442], ["O", 0.2128, 0.6721, 0.566], ["Ta", 0.1714, 0.3221, 0.62], ["Ta", 0.3055, 0.8212, 0.6774], ["Ta", 0.2093, 0.54, 0.7281], ["O", 0.1747, 0.7823, 0.6398], ["Ta", 0.0849, 0.7506, 0.5925], ["O", 0.4032, 0.1093, 0.6276], ["O", 0.9801, 0.935, 0.8788], ["O", 0.7924, 0.8853, 0.5393], ["O", 0.8139, 0.3005, 0.7502], ["O", 0.3183, 0.6557, 0.7001], ["Ta", 0.2542, 0.2908, 0.5278], ["O", 0.6085, 0.3838, 0.7238], ["Sc", 0.3434, 0.5444, 0.5992], ["O", 0.2849, 0.9626, 0.9529], ["O", 0.8686, 0.7258, 0.8614], ["O", 0.5534, 0.371, 0.4846], ["Ta", 0.3746, 0.3921, 0.9239], ["O", 0.2236, 0.2315, 0.6625], ["O", 0.4024, 0.8616, 0.4476], ["O", 0.7591, 0.504, 0.5136], ["Ta", 0.6387, 0.93, 0.5598], ["Ta", 0.7157, 0.4281, 0.7745], ["O", 0.0344, 0.2663, 0.7763], ["Ta", 0.572, 0.9409, 0.8428], ["O", 0.1952, 0.8362, 0.7306], ["O", 0.5172, 0.8472, 0.5336], ["O", 0.0755, 0.6375, 0.6981], ["Sc", 0.5858, 0.1932, 0.5035], ["O", 0.1293, 0.1339, 0.9869], ["O", 0.6507, 0.097, 0.7289], ["Ta", 0.8412, 0.5618, 0.8555], ["O", 0.028, 0.8215, 0.8078], ["O", 0.9927, 0.7154, 0.5319], ["Ta", 0.6011, 0.4945, 0.5309], ["O", 0.5168, 0.7959, 0.8688], ["O", 0.2673, 0.2973, 0.8943], ["O", 0.1418, 0.2382, 0.5687], ["O", 0.2307, 0.4552, 0.5257], ["O", 0.581, 0.3645, 0.8048], ["O", 0.4582, 0.2082, 0.7109], ["O", 0.5354, 0.0533, 0.4698], ["Sc", 0.5475, 0.9451, 0.7453], ["O", 0.8545, 0.0495, 0.7834], ["O", 0.8777, 0.4739, 0.6896], ["O", 0.6209, 0.1363, 0.9852], ["Sc", 0.9557, 0.2941, 0.7047], ["Sc", 0.8035, 0.6708, 0.5281], ["O", 0.1095, 0.0135, 0.7844], ["Ta", 0.6505, 0.2368, 0.6946], ["O", 0.641, 0.8697, 0.6116], ["Sc", 0.8336, 0.0311, 0.7175], ["O", 0.958, 0.7937, 0.9542], ["O", 0.2304, 0.8415, 0.869], ["O", 0.515, 0.5788, 0.4734], ["Sc", 0.9237, 0.2958, 0.9035], ["O", 0.6334, 0.1221, 0.842], ["Sc", 0.3582, 0.1689, 0.8643], ["O", 0.7467, 0.2738, 0.905], ["O", 0.6053, 0.0976, 0.5597], ["O", 0.2034, 0.0847, 0.8485], ["O", 0.5952, 0.3603, 0.563], ["O", 0.9427, 0.4657, 0.8856], ["O", 0.5941, 0.253, 0.6425], ["O", 0.8869, 0.8721, 0.4476], ["Sc", 0.4462, 0.3167, 0.7625], ["O", 0.0082, 0.3499, 0.6391], ["O", 0.1181, 0.6389, 0.9854], ["O", 0.7215, 0.725, 0.4781], ["Sc", 0.1887, 0.1751, 0.7919], ["Ta", 0.0073, 0.5241, 0.6603], ["Sc", 0.5726, 0.6577, 0.9067], ["Ta", 0.8395, 0.8585, 0.9144], ["O", 0.6648, 0.8641, 0.7921], ["O", 0.4144, 0.9544, 0.6999], ["O", 0.1086, 0.4154, 0.7077], ["O", 0.9615, 0.1854, 0.8539], ["O", 0.7894, 0.9831, 0.95], ["O", 0.4438, 0.5313, 0.9035], ["O", 0.2606, 0.461, 0.9591], ["Ta", 0.6975, 0.7353, 0.7308], ["O", 0.4503, 0.5897, 0.5504], ["O", 0.7242, 0.7473, 0.9261], ["O", 0.4928, 0.292, 0.8851], ["O", 0.3653, 0.4624, 0.739], ["O", 0.8439, 0.5255, 0.7984], ["O", 0.8088, 0.1942, 0.6797], ["Sc", 0.492, 0.2292, 0.5925], ["O", 0.3595, 0.399, 0.4423], ["O", 0.4059, 0.2213, 0.5319], ["O", 0.4606, 0.3086, 0.9664], ["O", 0.2615, 0.7076, 0.4784], ["Sc", 0.0313, 0.7443, 0.7518], ["Sc", 0.1407, 0.6065, 0.5086], ["Ta", 0.898, 0.205, 0.8023], ["O", 0.4197, 0.7805, 0.6386], ["O", 0.6036, 0.6091, 0.9821], ["Sc", 0.4952, 0.5783, 0.705], ["O", 0.0461, 0.5463, 0.4634], ["O", 0.5244, 0.7574, 0.7335], ["O", 0.6456, 0.5764, 0.7577], ["Sc", 0.8406, 0.8619, 0.8139], ["O", 0.2117, 0.9865, 0.6714], ["O", 0.3496, 0.2451, 0.8063], ["Sc", 0.3679, 0.8752, 0.9096], ["Ta", 0.1142, 0.9316, 0.8442], ["O", 0.968, 0.29, 0.9608], ["O", 0.6859, 0.5345, 0.8726], ["O", 0.7878, 0.327, 0.8258], ["Sc", 0.9653, 0.9031, 0.5207], ["O", 0.667, 0.656, 0.6791], ["O", 0.6685, 0.6352, 0.5689], ["O", 0.2422, 0.1271, 0.7345], ["O", 0.0499, 0.905, 0.5745], ["O", 0.2044, 0.2381, 0.4758], ["Sc", 0.5863, 0.6946, 0.6231], ["O", 0.7425, 0.2033, 0.4773], ["O", 0.3335, 0.3569, 0.5946], ["Ta", 0.3455, 0.1098, 0.6808], ["O", 0.8471, 0.7363, 0.7616], ["O", 0.1803, 0.4964, 0.6303], ["O", 0.9718, 0.8997, 0.7203], ["O", 0.1474, 0.5997, 0.7745]]}, "definitions": "The barrier for holes is the channel's valence edge less the insulator's, and that for electrons is the insulator's conduction edge less the channel's. By our own rule, the glass's valence edge passes over one filled level for every 20 anions, which in oxides usually puts it 0.2 to 0.7 eV under the highest, and with nitrogen can put it further. Its conduction edge passes over up to as many empty levels that are spread over fewer than ten atoms.", "run_times": ["r²SCAN and HSE06 on the channel's crystal in our DFT code (8 atoms): 40 s on 16 vCPUs (AMD EPYC).", "melt, quench and vibrations of the glass with PET-MAD, 6 runs (102 atoms): 1,487 to 1,581 s each on 4 vCPUs (AMD EPYC).", "r²SCAN relaxation of the glass in our DFT code, 6 runs (102 atoms): 207 to 460 s each on 16 vCPUs (AMD EPYC).", "levels of the glass in our DFT code, once with HSE06 and twice with dielectric-dependent PBE0, 6 runs (102 atoms): 228 to 411 s each on 16 vCPUs (AMD EPYC).", "melt and quench of the insulator on the channel with PET-MAD, 10 runs (224 atoms): 568 to 1,535 s each on 16 vCPUs (AMD EPYC, Intel Xeon).", "r²SCAN relaxation of the stack in our DFT code, 10 runs (224 atoms): 166 to 635 s each on 16 vCPUs (AMD EPYC, Intel Xeon)."]}